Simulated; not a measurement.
{"formula": "Ca2IBr3", "space_group": "P-3m1", "property": "relaxed structure and formation energy", "method": {"name": "r²SCAN+rVV10", "program": "dft", "known_error": "On layered crystals in our tests, it missed measured formation enthalpies by 0.08 eV per atom and volumes by 1.9% on average. Its competing phases and elements may have used any of our builds. Put on one zero, their energies agreed within 0.13 meV per atom in nine of ten, but about one magnetic run in fifty ended in another state."}, "notes": ["A learned potential took the relaxation's first steps, and DFT finished it. No distortion of lower symmetry was looked for, except any that an order of spins or orbitals brings, so the crystal may be unstable against one.", "The values with spin–orbit coupling rest on a further run, with no atom moved. All the others leave it out.", "The hull is built from a list of measured and predicted phases of these elements, in the same method. Most of those were relaxed by a learned potential and then loosely by DFT, which in a few left the potential's cell as it was.", "A label such as Ca1 counts that element's sites, in the structure's order.", "The formation energy is relative to fcc Ca, solid I₂ and solid Br₂.", "The gap of a halide in r²SCAN+rVV10 is typically 25 to 35% too narrow, by our tests.", "With spin–orbit coupling a gap in r²SCAN+rVV10 is usually too narrow, so it needn't be nearer the real one than the gap without."], "values": {"formation_energy_eV_per_atom": -2.179, "energy_above_hull_meV_per_atom": 7, "cohesive_energy_eV_per_atom": 3.9, "band_gap_eV": 4.54, "gap_is_direct": true, "least_direct_gap_eV": 4.54, "density_g_per_cm3": 3.57, "volume_Å3_per_atom": 34.6, "magnetic_order": "none", "formation_energy_with_spin_orbit_eV_per_atom": -2.171, "band_gap_with_spin_orbit_eV": 4.34, "least_direct_gap_with_spin_orbit_eV": 4.34, "dimensions_of_bonding": 2, "is_polar": false, "nearest_neighbours_Å": {"Ca–Br": 2.9, "Ca–I": 3.1}, "neighbours": {"Ca1": "6 Br at 2.91 Å [CaBr₆ octahedron, angles 85 to 95°]", "Ca2": "4 Br at 2.90 Å and 2 I at 3.10 Å [CaBr₄I₂ octahedron, angles 85 to 95°]", "I": "3 Ca at 3.10 Å", "Br": "3 Ca (2 at 2.90 and 1 at 2.91 Å)"}, "lowest_mixture_of_other_formulas": [{"formula": "CaBr2", "space_group": "R-3m", "share_of_atoms": 0.75, "formation_energy_eV_per_atom": -2.298, "structure_is_from": "Alexandria"}, {"formula": "CaI2", "space_group": "P-3m1", "share_of_atoms": 0.25, "formation_energy_eV_per_atom": -1.849, "structure_is_from": "the Materials Project"}], "energy_above_that_mixture_meV_per_atom": 7}, "structure": {"cell": {"a": 8.55, "c": 6.557}, "sites": [["Ca", "1a", 0, 0, 0], ["Ca", "3e", 0.5, 0, 0], ["I", "2d", "1/3", "2/3", 0.2861], ["Br", "6i", 0.1668, 0.8332, 0.7667]], "relaxed_in": "r²SCAN+rVV10", "before_relaxation": {"source": "a calculated one from the Alexandria database", "space_group": "P-3m1", "cell": {"a": 8.693, "c": 7.235}, "sites": [["Ca", "1a", 0, 0, 0], ["Ca", "3e", 0.5, 0, 0], ["I", "2d", "1/3", "2/3", 0.2615], ["Br", "6i", 0.1675, 0.8325, 0.7898]]}}, "notes_on_the_results": {"notes": ["Through its 6 Br, Ca1 shares edges with 6 Ca. Through its 2 I and 4 Br, Ca2 shares edges with 6 Ca.", "The strongest bonds, judged by their lengths, form layers, and the shortest contact between those is I–Br at 4.00 Å.", "The CaBr₂ in the mixture lies 7 meV per atom below a measured form, which is in space group Pnnm (COD 4031227).", "Another structure of this formula, one from Alexandria in space group R-3m, lies 1 meV per atom below the crystal, which counts as a tie, and has nearly the same volume.", "No moments survive from a start with parallel spins.", "The band gap is direct, at Γ."]}, "run_times": {"relaxation_and_ground_state": ["The learned potential PET-MAD, first guess at the structure, which DFT may not use (12 atoms): 12 s on 4 vCPUs (AMD EPYC).", "r²SCAN+rVV10 single point, 2 runs (12 atoms): 8 s (18 k-points) and 22 s (36 k-points, spin-polarised) on 4 vCPUs (Intel Xeon).", "r²SCAN+rVV10 relaxation, 3 runs (12 atoms): from 5 s (36 k-points, 2 steps) to 7 s (36 k-points, 7 steps) on 16 vCPUs (AMD EPYC), summing to 18 s.", "r²SCAN+rVV10 single point with band energies (12 atoms, 36 k-points, bands at 57 k-points): 7 s on 16 vCPUs (AMD EPYC).", "r²SCAN+rVV10 single point with band energies (12 atoms, 36 k-points, bands at 4 k-points): 14 s on 4 vCPUs (Intel Xeon).", "r²SCAN+rVV10+SOC single point with band energies, 2 runs (12 atoms, 18 k-points): 7 s (with a search for the band edges over many further k-points) and 13 s (bands at 8 k-points) on 16 vCPUs.", "Together these used 16 vCPU-minutes."]}}